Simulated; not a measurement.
{"formula": "Ca2Co3O8", "space_group": "P6_3mc", "property": "refractive index and optical absorption", "method": {"name": "r²SCAN+U by independent particles, moved to HSE06's gap, without excitons, local fields, phonons or spin–orbit coupling", "program": "dft", "known_error": "We have no test on magnets, and in our tests on 54 other crystals with direct gaps over 1.2 eV, it missed the refractive index measured below the gap by 3% on average."}, "notes": ["In a magnet one shift for all transitions is crude, and those within an ion's own shell, which colour many such crystals, are missing.", "The onsets share the error of HSE06's gap. In our tests on 44 magnetic insulators of 3d metals, HSE06 missed the measured gap, mostly an edge of absorption, by 0.7 eV on average, and was usually too wide.", "Coordinates of k are in the reciprocal axes of the conventional cell.", "The remaining notes are on the crystal's structure and ground state.", "In our tests on oxides, the gap in r²SCAN with a U missed measured ones by 0.5 eV on average, and was about as often too wide as too narrow.", "r²SCAN+U can choose the wrong magnetic order, or give one to a crystal that really has none."], "caution": "The crystal's structure or ground state is in some doubt; see the notes after the results.", "structure": {"cell": {"a": 5.766, "c": 10.441}, "sites": [["Ca", "2b", "1/3", "2/3", 0], ["Ca", "2b", "1/3", "2/3", 0.4146], ["Co", "6c", 0.1644, 0.8356, 0.6922], ["O", "2a", 0, 0, 0.0962], ["O", "2b", "1/3", "2/3", 0.7872], ["O", "6c", 0.1516, 0.8484, 0.2808], ["O", "6c", 0.4786, 0.5214, 0.5956]], "relaxed_in": "r²SCAN+U (U = 2.3 eV on Co)", "starting_structure": "a calculated one from the Alexandria database"}, "values": {"refractive_index_at_long_wavelengths": 2.52, "electronic_permittivity": 6.33, "refractive_index_at_589_nm": 2.98, "refractive_index_at_589_nm_by_polarisation": {"across c": 3.17, "along c": 2.56}, "birefringence_at_long_wavelengths": 0.378, "birefringence_at_589_nm": 0.613, "abbe_number": null, "onset_of_direct_absorption_at_1_per_μm_eV": 2.16, "onset_above_band_gap_eV": 0.01, "onset_of_direct_absorption_at_10_per_μm_eV": 2.43, "direct_absorption_at_589_nm_per_μm": 0, "efficiency_of_an_ideal_solar_cell_0.5_μm_thick_by_direct_absorption_percent": 18.6}, "ground_state": {"method": "r²SCAN+U", "program": "dft", "energy_above_hull_meV_per_atom": 134, "magnetic_order": "ferromagnetic", "kind_of_order_is_decided_in_this_method": false}, "notes_on_the_results": {"notes": ["Every transition is moved up by 0.88 eV, which makes the least direct gap 2.16 eV, as in HSE06. That is also its band gap, to within 0.02 eV.", "The transition across r²SCAN+U's least direct gap, at a point near k = (0.32, 0.32, 0), is weak: its Kane energy 2|p|²/m is 0.06 eV, as a mean over polarisations (0.06 across c and 0.05 along c). Several states lie at each end, and the Kane energy is summed over those at one end. The first transition at that point whose mean Kane energy is 1 eV or more lies 0.32 eV higher.", "The polarisations' onsets lie close together: their spread, from where one reaches 1 per μm to where all do, is 0.01 eV.", "Up to 9 eV, the mean ε₂, smoothed by 0.1 eV, has peaks of 5.7 at 2.6 eV, 9.0 at 4.5 eV, 4.6 at 6.1 eV and 3.4 at 7.8 eV.", "The mean index rises by 0.3871 from 656 to 486 nm, for an Abbe number of 5.1, which doesn't count, since the crystal absorbs at or near those wavelengths.", "Sunlight (AM1.5G) offers 11.5 mA/cm² above the band gap of 2.15 eV, of which a film 500 nm thick on a mirror, with no reflection at its front, absorbs 10.9. With only the radiative loss of a perfect absorber with that gap, a film's efficiency would be 18.6%.", "The remaining notes are on the crystal's structure and ground state.", "Another structure of this formula, one from the Materials Project in space group P-1, lies 94 meV per atom below the crystal.", "The magnetic order is undecided, since the lowest states are too close to rank with confidence."]}, "run_times": {"this_property": ["HSE06 single point with band energies (26 atoms, 32 k-points, bands at 4 k-points, spin-polarised): 4.3 min on 16 vCPUs (Intel Xeon).", "r²SCAN+U single point with independent-particle optics (26 atoms, 196 k-points, 241 bands, k·p interpolation between the k-points, spin-polarised): 2.7 min on 16 vCPUs (Intel Xeon).", "r²SCAN+U single point with independent-particle optics (26 atoms, 196 k-points, 1 k-point for the optics, 83 empty bands, spin-polarised): 2.1 min on 16 vCPUs (Intel Xeon).", "Together these used 2.5 vCPU-hours."]}}